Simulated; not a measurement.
{"formula": "BaHfSb2", "space_group": "R-3m", "property": "Bader charges", "method": {"name": "r²SCAN+rVV10, with Bader's analysis of the density", "program": "our DFT code", "known_error": "In our tests on over 100 crystals, our DFT code's and VASP's mean charges of an element differed by 0.01 e in the median, and by about 0.3 e at most, in perchlorates, where our DFT code's match a calculation with all the electrons."}, "notes": ["A Bader charge is not an oxidation state: in a salt it's usually smaller, and in an alloy it also counts how the atoms share the space.", "Our own script averages the atoms' charges, and gives any maximum of the density on a bond between two like atoms of a non-metal or metalloid to those atoms.", "Electrons between the atoms, as in an electride, count as an atom's unless the density has a maximum there.", "The values leave out spin–orbit coupling."], "values": {"mean_charges_e": {"Ba": 1.24, "Hf": 1.63, "Sb": -1.43}, "mean_basin_volumes_Å3": {"Ba": 28.7, "Hf": 16.9, "Sb": 40.8}}, "structure": {"cell": {"a": 4.338, "c": 23.423}, "sites": [["Ba", "3a", 0, 0, 0], ["Hf", "3b", 0, 0, 0.5], ["Sb", "6c", 0, 0, 0.2333]], "relaxed_in": "r²SCAN+rVV10", "starting_structure": "a calculated one from the Alexandria database"}, "ground_state": {"method": "r²SCAN+rVV10", "program": "our DFT code", "energy_above_hull_meV_per_atom": 8, "magnetic_order": "none"}, "run_times": {"this_property": ["Our DFT code, r²SCAN+rVV10 single point with Bader charges (4 atoms, 2,025 k-points): 30 s on 4 vCPUs (AMD EPYC)."]}}